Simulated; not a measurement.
{"formula": "YMgZn", "space_group": "P-62m", "property": "vacancy", "of": {"defect": "Y vacancy", "ends_as": "Zn on Y's site beside a vacancy of Zn", "charge": 0}, "method": {"name": "r²SCAN supercell, relaxed in a fixed cell", "program": "dft", "known_error": "In 25 pure metals the vacancy's energy was 0.3 eV from the measured one on average and up to 1.1 eV off; no alloy or metallic compound was checked, and of magnetic compounds only two oxides, whose O vacancies were 0.3 and 0.9 eV too high."}, "notes": ["It is in a supercell of 54 atoms that repeats every 11.2 Å.", "Its cell was run without spin, so no moment was looked for.", "In the compound the chemical potential of Y is at most its element's, and wherever it is lower, the vacancy costs less by as much."], "structure": {"cell": {"a": 7.584, "c": 4.088}, "sites": [["Y", "3f", 0.4134, 0, 0], ["Mg", "3g", 0.7541, 0, 0.5], ["Zn", "1a", 0, 0, 0], ["Zn", "2d", "1/3", "2/3", 0.5]], "relaxed_in": "r²SCAN", "starting_structure": "a calculated one from the Materials Project"}, "values": {"formation_energy_with_its_atom_put_in_its_element_eV": 2.59, "the_same_with_no_atom_moved_eV": 2.95, "element_as": "hcp Y (space group P6_3/mmc, ferromagnetic in r²SCAN, unlike the real metal; the moments lower that metal by about 40 meV per Y atom)", "change_of_net_moment_muB": null}, "ground_state": {"method": "r²SCAN", "program": "dft", "energy_above_hull_meV_per_atom": 0, "magnetic_order": "none"}, "notes_on_the_results": {"notes": ["Relaxing moves the nearest atoms: 5 Zn by 0.08 to 2.87 Å inwards; 6 Mg by 0.05 to 0.18 Å inwards. That counts only the distance from the site, and the whole move is up to 3.40 Å. One Zn atom moves into the empty site and leaves its own, so the defect is an antisite beside a vacancy of Zn. The distances that shorten by 0.4 Å or more, to under 3.6 Å, are 2 Mg–Zn from 6.07 to 3.04 Å and 4 Zn–Zn from 4.83 to 2.93 Å.", "A learned potential (PET-OMat) gave DFT its first guess, and found no other low minimum by pushing the atoms around this vacancy. The potential also relaxed nearby atoms of other elements into the empty site. Only its lowest result was a further starting structure for DFT, with one Zn moved in from 3.1 Å away. That led to the lowest form. A form with the site still empty could persist behind a barrier, which wasn't calculated. Such a search can miss a still lower form. Also relaxed: the same site from its first guess, 0.25 eV higher (its largest move is Mg's 0.15 Å)."]}, "run_times": {"this_property": ["The learned potential PET-OMat, relaxations of a supercell with a vacancy (53 atoms, 1 defect position): 47 s on 16 vCPUs (AMD EPYC).", "r²SCAN relaxation in a fixed cell (53 atoms, 3×3×3 k-mesh, 4 steps): 63 s on 16 vCPUs (AMD EPYC).", "r²SCAN single point, 3 runs: from 39 s (53 atoms, 3×3×3 k-mesh) to 3.2 min (53 atoms, 175 k-points) on 16 vCPUs (AMD EPYC), summing to 4.6 min.", "r²SCAN single point (9 atoms, 162 k-points): 12 s on 4 vCPUs (AMD EPYC).", "r²SCAN relaxation in a fixed cell, 2 runs (3×3×3 k-mesh): 3.2 min (53 atoms, 5 steps) and 4.8 min (54 atoms, 4 steps) on 16 vCPUs (Intel Xeon).", "r²SCAN single point (53 atoms, 175 k-points): 9.6 min on 16 vCPUs (Intel Xeon).", "Together these used 6.4 vCPU-hours.", "Its runs, timed or not, include those on the perfect crystal, but not any shared ones behind its element's energy.", "Besides those, the learned potential PET-OMat, relaxations with an atom of another element moved into the empty site: 4 min on 16 vCPUs (AMD EPYC), for 64 vacancies at once."]}}